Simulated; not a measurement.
{"material": "Nb(110) on MoO₂(010) (tugarinovite structure)", "family": "metal films on ceramics with which they would react", "design": {"metal": "Nb(110)", "substrate": "MoO2(010)"}, "interface": "Nb(110) on MoO₂(010) (tugarinovite structure)", "metal_structure": "bcc", "model": "A clean film on a clean face, at 0 K. It is strained to a common cell with at least six of its atoms to a layer, and never to a smaller one or a multiple of that, even where the two lattices match, so it usually meets the face at many different sites. The work of adhesion is the work to part them, or twice the metal's surface energy if that is less. The contact angle follows from it by the Young–Dupré equation.", "method": "r²SCAN+rVV10 with PAW at 450 eV, in the DFT code. The learned potential PET-MAD searched for the face's reconstruction and the film's placing, and DFT relaxed the lowest that it found, with the ceramic's lower half held and the film's outer layers rigid. There is no dipole correction. Each material's crystal and surface energy, and an insulator's band edges, were calculated once beforehand, and aren't among this design's timed runs.", "check_against_measurements": {"summary": "This method failed its check. On 45 pairs that would react, changes in the work of adhesion were 1.3 J/m² from those of liquid drops, mostly read at second hand, where 0.45 was allowed and predicting none gives 0.94. Under half of the large changes had the right sign. The drops' works were divided by 0.78, for temperature. A real drop lies on the products of its reaction, while this film lies on the unreacted crystal. The angle was not scored, and the height and any barrier are unchecked.", "properties": {}}, "known_limit": "There is no Hubbard U, and no spin unless the metal is a magnet, so the oxide's metal ions at the cut face may be poorly described.", "work_of_adhesion_J_per_m2": 3.39, "work_to_part_J_per_m2": 3.39, "work_to_part_before_sides_relax_J_per_m2": 6.61, "work_to_part_by_PET_MAD_J_per_m2": 2.59, "contact_angle_degrees": 68, "metal_surface_energy_J_per_m2": 2.48, "ceramic_surface_energy_mean_of_both_faces_J_per_m2": 2.05, "first_layer_above_highest_ceramic_atom_angstrom": 1.04, "first_layer_to_nearest_ceramic_atom": {"Nb–O": {"least_angstrom": 2.0, "mean_angstrom": 2.13}, "Nb–Mo": {"least_angstrom": 2.74, "mean_angstrom": 2.95}}, "in_the_top_angstrom_of_a_cell_of_the_bare_face": "2 O", "area_angstrom2": 80.6, "film_principal_strains": [0.0314, 0.0172], "angle_as_laid_between_film_shortest_in_plane_bond_and_face_shortest_repeat_degrees": 19.5, "k_mesh": [5, 2, 1], "crystals": ["MoO₂ is indexed in P21/c, with a = 5.522 Å, b = 4.864 Å, c = 5.625 Å, β = 120.2°, as DFT relaxed it. It started from the Materials Project's entry mp-559140, which PET-MAD relaxed first."], "structure_relaxed_by_PET_MAD": {"cell_angstrom": [[-5.625, 0.0, 0.0], [2.699, -14.323, 0.0], [0.0, 0.0, 29.127]], "elements": ["O", "O", "O", "O", "O", "O", "Mo", "Mo", "Mo", "Mo", "Mo", "Mo", "O", "O", "O", "O", "O", "O", "O", "O", "O", "O", "O", "O", "Mo", "Mo", "Mo", "Mo", "Mo", "Mo", "O", "O", "O", "O", "O", "O", "O", "O", "O", "O", "O", "O", "Mo", "Mo", "Mo", "Mo", "Mo", "Mo", "O", "O", "O", "O", "O", "O", "O", "O", "O", "O", "O", "O", "Mo", "Mo", "Mo", "Mo", "Mo", "Mo", "O", "O", "O", "O", "O", "O", "Nb", "Nb", "Nb", "Nb", "Nb", "Nb", "Nb", "Nb", "Nb", "Nb", "Nb", "Nb", "Nb", "Nb", "Nb", "Nb", "Nb", "Nb", "Nb", "Nb", "Nb", "Nb", "Nb", "Nb", "Nb", "Nb", "Nb", "Nb", "Nb", "Nb", "Nb", "Nb", "Nb", "Nb", "Nb", "Nb", "Nb", "Nb", "Nb", "Nb"], "positions_angstrom": [[-1.363, -11.894, 5.5], [-1.287, -2.346, 5.5], [-4.137, -7.12, 5.5], [-0.783, -9.082, 5.949], [1.991, -13.856, 5.949], [-3.558, -4.307, 5.949], [0.717, -8.257, 6.766], [-2.133, -13.031, 6.766], [-2.057, -3.482, 6.766], [-0.931, -10.72, 6.934], [-0.855, -1.171, 6.934], [-3.706, -5.946, 6.934], [0.816, -10.129, 7.657], [-4.733, -0.58, 7.657], [-1.958, -5.354, 7.657], [-3.249, -7.668, 7.828], [-0.474, -12.443, 7.828], [-0.398, -2.894, 7.828], [-3.265, -12.482, 8.226], [-3.189, -2.933, 8.226], [-0.414, -7.707, 8.226], [-2.091, -10.074, 8.269], [-2.015, -0.525, 8.269], [0.76, -5.299, 8.269], [1.898, -10.847, 9.26], [-3.651, -1.298, 9.26], [-0.876, -6.073, 9.26], [-2.044, -8.239, 9.29], [0.731, -13.014, 9.29], [-4.818, -3.465, 9.29], [-3.716, -9.022, 10.223], [-0.942, -13.796, 10.223], [-0.866, -4.247, 10.223], [-2.472, -6.62, 10.324], [0.303, -11.395, 10.324], [-5.246, -1.846, 10.324], [-2.491, -11.413, 10.63], [-2.424, -1.835, 10.646], [0.325, -6.622, 10.644], [-0.912, -9.029, 10.741], [1.887, -13.824, 10.692], [-3.676, -4.255, 10.731], [0.751, -8.246, 11.658], [-2.051, -13.07, 11.667], [-1.993, -3.462, 11.649], [-0.959, -10.872, 11.75], [-0.862, -1.257, 11.775], [-3.756, -6.059, 11.765], [0.689, -10.02, 12.689], [-4.785, -0.525, 12.743], [-2.093, -5.272, 12.672], [-3.412, -7.686, 12.905], [-0.558, -12.486, 12.848], [-0.453, -2.904, 12.807], [2.223, -12.428, 12.929], [-3.193, -2.939, 13.096], [-0.518, -7.666, 13.14], [-2.006, -10.12, 13.226], [-1.921, -0.473, 13.168], [0.783, -5.306, 13.2], [1.829, -10.82, 13.938], [-3.621, -1.313, 14.151], [-0.992, -5.977, 14.044], [-2.046, -8.223, 14.215], [0.838, -12.976, 14.273], [-4.778, -3.429, 14.184], [-3.393, -9.463, 15.456], [-0.805, -13.847, 15.2], [-0.794, -4.144, 15.291], [0.1, -6.554, 15.672], [2.589, -12.301, 15.433], [-2.041, -1.797, 15.533], [-0.129, -2.25, 16.527], [-3.282, -0.868, 16.866], [0.614, -4.936, 16.775], [-2.526, -3.725, 16.507], [1.069, -8.066, 16.526], [-1.835, -6.715, 16.669], [1.383, -11.054, 16.688], [-1.59, -9.417, 16.756], [1.972, -13.837, 16.788], [-1.179, -12.353, 16.606], [-1.618, -1.644, 19.046], [0.787, -0.118, 19.029], [-1.094, -4.458, 18.941], [1.476, -3.022, 18.98], [-0.485, -7.346, 19.01], [2.043, -5.913, 18.985], [-0.05, -10.18, 19.007], [2.509, -8.737, 18.974], [0.426, -13.046, 18.978], [2.999, -11.603, 18.998], [-0.118, -2.309, 21.297], [-3.201, -0.877, 21.297], [0.422, -5.174, 21.297], [-2.661, -3.742, 21.297], [0.961, -8.039, 21.297], [-2.121, -6.606, 21.297], [1.501, -10.903, 21.297], [-1.582, -9.471, 21.297], [2.041, -13.768, 21.297], [-1.042, -12.336, 21.297], [-1.66, -1.593, 23.627], [0.883, -0.161, 23.627], [-1.12, -4.458, 23.627], [1.423, -3.025, 23.627], [-0.58, -7.322, 23.627], [1.963, -5.89, 23.627], [-0.04, -10.187, 23.627], [2.502, -8.755, 23.627], [0.499, -13.052, 23.627], [3.042, -11.619, 23.627]]}, "structure_relaxed_by_DFT": {"cell_angstrom": [[-5.625, 0.0, 0.0], [2.699, -14.323, 0.0], [0.0, 0.0, 29.127]], "elements": ["O", "O", "O", "O", "O", "O", "Mo", "Mo", "Mo", "Mo", "Mo", "Mo", "O", "O", "O", "O", "O", "O", "O", "O", "O", "O", "O", "O", "Mo", "Mo", "Mo", "Mo", "Mo", "Mo", "O", "O", "O", "O", "O", "O", "O", "O", "O", "O", "O", "O", "Mo", "Mo", "Mo", "Mo", "Mo", "Mo", "O", "O", "O", "O", "O", "O", "O", "O", "O", "O", "O", "O", "Mo", "Mo", "Mo", "Mo", "Mo", "Mo", "O", "O", "O", "O", "O", "O", "Nb", "Nb", "Nb", "Nb", "Nb", "Nb", "Nb", "Nb", "Nb", "Nb", "Nb", "Nb", "Nb", "Nb", "Nb", "Nb", "Nb", "Nb", "Nb", "Nb", "Nb", "Nb", "Nb", "Nb", "Nb", "Nb", "Nb", "Nb", "Nb", "Nb", "Nb", "Nb", "Nb", "Nb", "Nb", "Nb", "Nb", "Nb", "Nb", "Nb"], "positions_angstrom": [[-1.363, -11.894, 5.5], [-1.287, -2.346, 5.5], [-4.137, -7.12, 5.5], [-0.783, -9.082, 5.949], [1.991, -13.856, 5.949], [-3.558, -4.307, 5.949], [0.717, -8.257, 6.766], [-2.133, -13.031, 6.766], [-2.057, -3.482, 6.766], [-0.931, -10.72, 6.934], [-0.855, -1.171, 6.934], [-3.706, -5.946, 6.934], [0.816, -10.129, 7.657], [-4.733, -0.58, 7.657], [-1.958, -5.354, 7.657], [-3.249, -7.668, 7.828], [-0.474, -12.443, 7.828], [-0.398, -2.894, 7.828], [-3.265, -12.482, 8.226], [-3.189, -2.933, 8.226], [-0.414, -7.707, 8.226], [-2.091, -10.074, 8.269], [-2.015, -0.525, 8.269], [0.76, -5.299, 8.269], [1.898, -10.847, 9.26], [-3.651, -1.298, 9.26], [-0.876, -6.073, 9.26], [-2.044, -8.239, 9.29], [0.731, -13.014, 9.29], [-4.818, -3.465, 9.29], [-3.716, -9.022, 10.223], [-0.942, -13.796, 10.223], [-0.866, -4.247, 10.223], [-2.472, -6.62, 10.324], [0.303, -11.395, 10.324], [-5.246, -1.846, 10.324], [-2.499, -11.421, 10.642], [-2.437, -1.831, 10.652], [0.328, -6.618, 10.643], [-0.934, -9.021, 10.738], [1.873, -13.806, 10.698], [-3.696, -4.246, 10.722], [0.744, -8.244, 11.65], [-2.052, -13.066, 11.681], [-2.009, -3.46, 11.647], [-0.965, -10.881, 11.765], [-0.874, -1.254, 11.763], [-3.752, -6.058, 11.759], [0.675, -9.996, 12.675], [-4.807, -0.509, 12.707], [-2.079, -5.261, 12.655], [-3.396, -7.727, 12.859], [-0.537, -12.525, 12.819], [-0.455, -2.922, 12.77], [2.213, -12.414, 12.956], [-3.207, -2.924, 13.092], [-0.507, -7.631, 13.116], [-2.021, -10.169, 13.229], [-1.921, -0.52, 13.154], [0.813, -5.327, 13.172], [1.796, -10.794, 13.94], [-3.646, -1.286, 14.131], [-0.988, -5.948, 14.043], [-2.009, -8.175, 14.19], [0.91, -12.995, 14.324], [-4.776, -3.398, 14.129], [-3.339, -9.406, 15.381], [-0.782, -13.817, 15.145], [-0.752, -4.122, 15.252], [0.198, -6.521, 15.596], [2.736, -12.222, 15.447], [-2.076, -1.932, 15.456], [-0.076, -2.185, 16.476], [-3.127, -0.799, 16.803], [0.66, -4.906, 16.722], [-2.481, -3.708, 16.529], [1.174, -8.013, 16.504], [-1.749, -6.741, 16.62], [1.497, -10.976, 16.656], [-1.501, -9.413, 16.655], [2.07, -13.733, 16.796], [-1.055, -12.301, 16.569], [-1.546, -1.596, 18.987], [0.895, -0.108, 18.966], [-1.024, -4.428, 18.922], [1.538, -2.989, 18.904], [-0.398, -7.312, 18.991], [2.124, -5.861, 18.914], [0.036, -10.118, 18.922], [2.584, -8.692, 18.93], [0.505, -12.994, 18.967], [3.115, -11.543, 18.98], [-0.038, -2.258, 21.194], [-3.121, -0.826, 21.194], [0.501, -5.123, 21.194], [-2.581, -3.691, 21.194], [1.041, -7.988, 21.194], [-2.042, -6.556, 21.194], [1.581, -10.852, 21.194], [-1.502, -9.42, 21.194], [2.12, -13.717, 21.194], [-0.962, -12.285, 21.194], [-1.58, -1.542, 23.524], [0.963, -0.11, 23.524], [-1.04, -4.407, 23.524], [1.503, -2.975, 23.524], [-0.5, -7.272, 23.524], [2.042, -5.839, 23.524], [0.04, -10.136, 23.524], [2.582, -8.704, 23.524], [0.579, -13.001, 23.524], [3.122, -11.569, 23.524]]}, "notes_on_the_results": {"warnings": ["By PET-MAD's energies of known phases, these two would react, by 0.67 eV an atom. This is their contact before any new phase has grown."]}, "run_times": ["search of a film's placings with PET-MAD (112 atoms): 189 s on 16 vCPUs (AMD EPYC).", "r²SCAN+rVV10 relaxation of a slab, 6 runs (40 to 112 atoms): 31 to 713 s each on 16 vCPUs (AMD EPYC, Intel Xeon)."]}